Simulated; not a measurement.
{"material": "amorphous Hf₃₇Al₂₈Y₂₆La₉ oxide", "family": "amorphous high-κ oxides", "design": {"base": "Hf", "second": "Y", "second_percent": 26, "third": "Al", "third_percent": 28, "fourth": "La", "fourth_percent": 9, "nitrogen": 0}, "nominal_atomic_percent": {"Al": 10.43, "Hf": 13.78, "La": 3.35, "O": 62.76, "Y": 9.68}, "method": "One cell of this glass, which learned potentials quenched from the melt and DFT then relaxed. One cell's values scatter about the glass's. Springs kept the hot anions from pairing. So fast a quench leaves more disorder than a real glass has, and the composition may really crystallise or unmix. VASP then calculated the cells in r²SCAN+rVV10 at one k-point, without spin. A cell counts as relaxed if no force is over 0.15 eV/Å. A learned potential proposes how the ions follow a strain or a field, and directions in which it slides are pinned. That can leave one cell's modulus a fifth too high. The moduli are Voigt's averages, an upper bound. Neighbours are counted within 1.32 times the cation's usual distance to its three nearest anions, and their means are over the cations. The mean bond length averages each kind of bond's median. The formation energy is from the elements' crystals and molecules, whose runs had their own cutoff and k-meshes, with no correction. The electrons' responses are plain r²SCAN's. The spectrum is of independent electrons on a finer mesh, with the empty bands raised by HSE06's shift. Tauc's line is fitted where α is 30,000 to 200,000 per cm, and no gap is given where it ends well below the cells' lowest transitions. The index is at 633 nm, from ε∞ in a finite field, with that spectrum's dispersion.", "check_against_measurements": {"summary": "Against measurements on dense films and bulk glasses of oxides and oxynitrides, this method's mean error, and its root-mean-square error in a change, were: density 1% low and 5% (45 cases); Young's modulus 18% low and 21% (29 cases); index 1% high and 3% (34 cases); dielectric constant κ 3% low and 37% (76 cases); Tauc gap 13% low and 23% (31 cases, and 1 with no value). Over amorphous materials of all sorts, they were 1% high and 2% for 50 bond lengths, and 1% high and 13% for 53 coordination numbers. No formation energy or thermal conductivity was compared.", "properties": {"density": {"bar": "met", "least_change_taken_as_resolved": "12%"}, "Young's modulus": {"bar": "missed, with an error in a change of 21% (23% among films), against a bar of 11% and 64% for predicting no change", "least_change_taken_as_resolved": "26%"}, "refractive index": {"bar": "missed, with an error in a change of 4.1% among films, against a bar of 3.5% and 19% for predicting no change", "least_change_taken_as_resolved": "7%"}, "dielectric constant κ": {"bar": "missed, with an error in a change of 37% (45% among films), against a bar of 15% and 90% for predicting no change", "least_change_taken_as_resolved": "57%"}, "Tauc gap": {"bar": "missed, with an error in a change of 23%, against a bar of 9% and 39% for predicting no change", "least_change_taken_as_resolved": "26%"}, "mean bond length": {"bar": "missed, with an error in a change of 2.7% among films, against a bar of 2% and 22% for predicting no change", "least_change_taken_as_resolved": "4%"}, "mean coordination number": {"bar": "missed, with an error in a change of 13% (15% among films), against a bar of 10% and 69% for predicting no change", "least_change_taken_as_resolved": "17%"}}}, "atoms_in_the_cell": {"Al": 11, "Hf": 14, "La": 3, "O": 64, "Y": 10}, "density_g_per_cm3": 6.534, "youngs_modulus_gpa": 118.503, "mean_coordination": 5.816, "mean_bond_length_angstrom": 2.12, "formation_energy_ev_per_atom": -3.644, "bulk_modulus_gpa": 120.309, "shear_modulus_gpa": 44.355, "failures": [], "structure_from_the_learned_potential": {"cubic_cell_side_angstrom": 10.934, "positions_angstrom": {"Al": [[7.502, 1.195, 3.672], [4.377, 9.914, 10.359], [4.503, 6.756, 5.291], [10.027, 7.641, 4.638], [10.37, 1.221, 5.119], [3.475, 3.882, 4.928], [2.487, 1.309, 4.56], [5.073, 2.514, 3.056], [5.863, 2.014, 5.946], [6.999, 9.99, 1.004], [4.962, 4.309, 0.985]], "Hf": [[3.03, 2.233, 10.776], [7.797, 10.652, 6.338], [4.169, 10.554, 3.003], [9.3, 10.072, 2.593], [6.334, 7.935, 8.294], [9.718, 8.003, 10.532], [2.289, 6.546, 6.905], [10.909, 4.538, 4.967], [2.206, 4.667, 2.04], [7.152, 5.731, 10.365], [6.852, 8.355, 4.296], [10.873, 2.017, 2.31], [1.323, 10.055, 0.347], [7.321, 2.24, 0.784]], "La": [[8.551, 3.162, 7.549], [3.648, 9.863, 6.866], [7.856, 5.099, 3.01]], "O": [[0.747, 5.316, 6.779], [0.842, 1.272, 4.067], [9.383, 1.101, 3.619], [4.726, 7.649, 6.826], [8.449, 7.193, 4.094], [1.95, 4.336, 4.081], [10.836, 0.026, 1.627], [8.359, 7.896, 8.888], [10.738, 9.867, 9.701], [1.653, 0.239, 7.298], [6.068, 5.655, 1.438], [2.87, 9.007, 10.372], [5.138, 9.797, 1.051], [5.993, 2.896, 7.468], [10.191, 3.751, 3.193], [3.002, 6.006, 8.673], [5.226, 2.485, 1.139], [1.554, 0.956, 10.476], [5.263, 9.634, 8.849], [3.048, 2.951, 8.943], [7.117, 8.66, 2.277], [6.017, 7.51, 10.416], [4.229, 0.728, 10.162], [5.673, 4.328, 10.241], [10.16, 8.024, 6.314], [7.582, 1.695, 5.469], [4.886, 8.826, 3.725], [9.52, 2.155, 0.798], [10.606, 8.983, 3.642], [7.047, 2.841, 2.924], [0.783, 5.271, 0.701], [9.136, 4.973, 5.881], [2.491, 9.822, 2.065], [9.843, 10.893, 6.171], [8.818, 6.507, 0.489], [7.681, 2.419, 9.721], [8.158, 0.33, 8.169], [7.035, 0.28, 10.66], [3.877, 5.205, 6.07], [8.766, 4.959, 9.094], [5.716, 0.379, 6.647], [1.569, 2.78, 1.452], [3.103, 10.611, 4.753], [0.199, 6.406, 4.072], [3.435, 1.608, 3.082], [2.841, 7.297, 4.946], [5.056, 3.05, 4.814], [0.507, 8.205, 0.813], [5.718, 0.809, 3.638], [10.411, 2.545, 8.996], [1.922, 8.392, 7.406], [7.994, 4.179, 0.78], [2.724, 2.5, 5.837], [10.624, 2.685, 6.058], [3.31, 4.34, 0.331], [5.864, 6.516, 4.223], [7.907, 10.165, 4.299], [2.936, 6.699, 1.791], [7.656, 0.449, 2.016], [8.785, 9.552, 0.633], [6.421, 5.954, 8.302], [0.056, 6.976, 9.27], [7.094, 8.757, 6.416], [4.204, 4.182, 2.747]], "Y": [[9.627, 6.386, 7.613], [1.343, 2.286, 7.715], [5.119, 7.549, 1.686], [9.382, 0.695, 10.01], [0.169, 9.615, 7.537], [1.675, 7.975, 3.141], [4.663, 4.538, 8.327], [1.943, 6.769, 10.473], [6.071, 1.035, 8.875], [9.994, 4.199, 10.731]]}}, "structure_relaxed_by_dft": {"cubic_cell_side_angstrom": 10.921, "positions_angstrom": {"Al": [[7.498, 1.194, 3.676], [4.369, 9.886, 10.358], [4.491, 6.768, 5.25], [10.024, 7.626, 4.635], [10.366, 1.193, 5.106], [3.493, 3.902, 4.861], [2.489, 1.317, 4.547], [5.085, 2.518, 3.056], [5.853, 2.013, 5.936], [6.989, 9.972, 1.006], [4.935, 4.307, 0.99]], "Hf": [[3.025, 2.237, 10.78], [7.778, 10.645, 6.339], [4.174, 10.554, 2.988], [9.265, 10.054, 2.59], [6.322, 7.922, 8.295], [9.709, 7.971, 10.538], [2.28, 6.529, 6.88], [10.887, 4.524, 4.968], [2.165, 4.678, 2.044], [7.139, 5.709, 10.348], [6.85, 8.352, 4.324], [10.85, 2.008, 2.308], [1.313, 10.041, 0.343], [7.313, 2.227, 0.789]], "La": [[8.533, 3.131, 7.546], [3.644, 9.833, 6.821], [7.917, 5.125, 2.941]], "O": [[0.752, 5.266, 6.781], [0.844, 1.259, 4.05], [9.368, 1.102, 3.616], [4.759, 7.645, 6.791], [8.439, 7.185, 4.117], [1.927, 4.335, 4.078], [10.811, 0.02, 1.618], [8.347, 7.875, 8.901], [10.727, 9.824, 9.701], [1.652, 0.246, 7.254], [6.053, 5.63, 1.43], [2.864, 8.983, 10.368], [5.141, 9.778, 1.068], [5.991, 2.883, 7.464], [10.172, 3.757, 3.172], [3.012, 5.997, 8.644], [5.215, 2.493, 1.146], [1.553, 0.951, 10.462], [5.262, 9.633, 8.843], [3.058, 2.945, 8.937], [7.137, 8.669, 2.299], [5.996, 7.502, 10.413], [4.225, 0.718, 10.198], [5.642, 4.315, 10.228], [10.196, 7.991, 6.31], [7.572, 1.696, 5.469], [4.898, 8.856, 3.771], [9.492, 2.142, 0.804], [10.575, 8.976, 3.641], [7.055, 2.842, 2.911], [0.756, 5.277, 0.706], [9.124, 4.977, 5.873], [2.497, 9.824, 2.048], [9.828, 10.86, 6.156], [8.764, 6.511, 0.542], [7.668, 2.422, 9.706], [8.149, 0.352, 8.161], [7.036, 0.293, 10.659], [3.868, 5.221, 6.029], [8.748, 4.951, 9.088], [5.697, 0.374, 6.63], [1.553, 2.781, 1.443], [3.085, 10.598, 4.725], [0.198, 6.388, 4.057], [3.439, 1.61, 3.064], [2.824, 7.326, 4.942], [5.076, 3.062, 4.805], [0.502, 8.19, 0.833], [5.718, 0.821, 3.64], [10.412, 2.54, 8.985], [1.928, 8.372, 7.425], [7.994, 4.166, 0.745], [2.744, 2.521, 5.804], [10.61, 2.669, 6.03], [3.285, 4.347, 0.346], [5.826, 6.534, 4.14], [7.877, 10.174, 4.304], [2.931, 6.693, 1.798], [7.641, 0.442, 2.019], [8.769, 9.539, 0.616], [6.415, 5.944, 8.298], [0.049, 6.929, 9.278], [7.122, 8.737, 6.43], [4.168, 4.173, 2.773]], "Y": [[9.599, 6.374, 7.61], [1.354, 2.298, 7.689], [5.12, 7.522, 1.733], [9.362, 0.67, 10.009], [0.179, 9.601, 7.53], [1.658, 8.0, 3.119], [4.658, 4.529, 8.297], [1.955, 6.762, 10.457], [6.047, 1.044, 8.877], [10.005, 4.161, 10.688]]}}, "run_times": ["melt and quench on the learned potential PET-MAD-S 1.6 (with VASP's single points, to correct its pressure), 6 runs (97 to 102 atoms): 7,009 to 11,904 s each on 4 vCPUs (AMD EPYC).", "r²SCAN+rVV10 relaxation in VASP, 6 runs (97 to 102 atoms): 347 to 1,379 s each on 16 vCPUs (AMD EPYC).", "r²SCAN response to a field in VASP, 4 runs (97 to 102 atoms): 1,007 to 2,580 s each on 16 vCPUs (AMD EPYC, Intel Xeon).", "r²SCAN+rVV10 force constants in VASP, 4 runs (97 to 102 atoms): 493 to 1,119 s each on 16 vCPUs (AMD EPYC, Intel Xeon).", "r²SCAN+rVV10 elastic constants in VASP, 6 runs (97 to 102 atoms): 893 to 2,672 s each on 16 vCPUs (AMD EPYC, Intel Xeon).", "HSE06 levels in VASP, 4 runs (97 to 102 atoms): 286 to 449 s each on 16 vCPUs (AMD EPYC).", "r²SCAN optical spectrum in VASP, 4 runs (97 to 102 atoms): 774 to 1,197 s each on 16 vCPUs (AMD EPYC, Intel Xeon)."]}